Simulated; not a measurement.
{"formula": "Pd2Bi", "space_group": "Cmcm", "property": "electric field gradients and quadrupole couplings", "method": {"name": "r²SCAN", "program": "our DFT code", "known_error": "In our tests on 74 crystals, 83 quadrupole couplings of various elements lay typically 10% from the measured ones, and within 25% four times in five, though small ones can be far off."}, "notes": ["The gradients are for atoms at rest. Vzz is the tensor's principal value of largest size. A coupling is the size of eQVzz/h, for the isotope's tabulated quadrupole moment Q (Stone, IAEA, INDC(NDS)-0833, 2021, and for Bi arXiv:2503.19488). A site's number counts its element's sites in the structure's order. The gradients are calculated with harder PAW data than usual, which can change the gradients at elements other than Bi by about a tenth.", "Spin–orbit coupling is left out, which can move the gradients at and beside Bi. In our tests it moved some heavy elements' by next to nothing, and Bi's in Bi₂Se₃ by over half."], "caution": "Some of these results are doubtful; see the notes after them.", "values": {"sites": {"Pd1": {"Vzz_1e21_V_per_m2": -4.67, "asymmetry": 0.48, "isotope": "105Pd", "quadrupole_coupling_size_MHz": 74.6, "highest_NQR_line_MHz": 21.5}, "Pd2": {"Vzz_1e21_V_per_m2": 3.84, "asymmetry": 0.44, "isotope": "105Pd", "quadrupole_coupling_size_MHz": 61.3, "highest_NQR_line_MHz": 17.8}, "Bi": {"Vzz_1e21_V_per_m2": 5.95, "asymmetry": 0.96, "Vzz_axis": "along b", "isotope": "209Bi", "quadrupole_coupling_size_MHz": 60.7, "highest_NQR_line_MHz": 9.33}}}, "structure": {"cell": {"a": 4.11, "b": 13.169, "c": 4.131}, "sites": [["Pd", "4c", 0, 0.0804, 0.25], ["Pd", "4c", 0, 0.7483, 0.25], ["Bi", "4c", 0, 0.3945, 0.25]], "relaxed_in": "r²SCAN", "starting_structure": "a calculated one from the Alexandria database"}, "ground_state": {"method": "r²SCAN", "program": "our DFT code", "energy_above_hull_meV_per_atom": 38, "magnetic_order": "none"}, "notes_on_the_results": {"notes": ["By Löwdin's projections, Bi's p orbital along the axis of Vzz holds 1.01 electrons, and the two across it 1.05 each on average. These counts move charge from anions to cations, so they compare only between sites with like neighbours, and to about 0.03 electron. In our tests an imbalance of under 0.2 electron followed the gradient poorly.", "The gradient at Pd1 and Pd2 is what is left of large parts that cancel. In our repeats of gradients over 0.3 × 10²¹ V/m² that passed our other checks, our DFT code's and VASP's sizes differed by over a quarter at 3 of 36 sites of Pd and 12 of 55 of Pt.", "At Pd1 and Pd2, a coarser mesh of k-points may change the gradient by up to a quarter, or by 0.04 × 10²¹ V/m² where it is small.", "Where the asymmetry is near 1, Vzz's sign and axis say little.", "The remaining notes are on the crystal's structure and ground state.", "Another structure of this formula, one from Alexandria in space group I4/mmm, lies 7 meV per atom below the crystal."]}, "run_times": {"this_property": ["Our DFT code, r²SCAN single point with electric field gradients (6 atoms, 3,528 k-points, 800 eV cutoff): 39 s on 16 vCPUs (AMD EPYC).", "Our DFT code, r²SCAN single point with electric field gradients (6 atoms, 1,728 k-points, 800 eV cutoff): 63 s on 4 vCPUs (AMD EPYC).", "Our DFT code, r²SCAN single point (6 atoms, 768 k-points): 30 s on 4 vCPUs (AMD EPYC).", "Together these used 17 vCPU-minutes."]}}